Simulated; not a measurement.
{"formula": "Mg3ZnO4", "space_group": "Cmmm", "property": "point defect", "of": {"defect": "Zn vacancy"}, "method": {"name": "HSE06 supercell at one k-point, with the atoms held where r²SCAN left them after a search in PBEsol, and corrected for its size", "program": "VASP 6.6.1, with our DFT code for the band gap and the permittivities, and pydefect 0.10.1 for the correction", "known_error": "This sort of defect wasn't checked systematically, but donors' levels deeper than 0.1 eV were 0.3 eV from measured ones on average, and anion vacancies' 0.5 eV; it binds localised holes less deeply than our study in r²SCAN, by up to 2 eV in the widest gaps."}, "notes": ["Charges from +4 to −2 were calculated, in a supercell of 96 atoms whose images lie 10.3 Å apart. There, at one mean-value k-point, away from Γ, VASP relaxed 33 defect structures with PBEsol, and then, with r²SCAN, the best at each charge that the defect held. A relaxation stops, often at its first step in the second functional, once it is predicted to gain under 4 meV more in the first or 8 meV in the second, and that gain is counted. One that runs out of steps may have up to 50 meV left. The size correction (after Kumagai and Oba) uses a static permittivity of 12.0 to 12.8 by axis.", "At a charge of 0 or above, the vacancy's holes can bond the anions around it in many ways. So further starting structures brought those anions together, or moved one towards the empty site. The most promising new structures, if any, were also relaxed in r²SCAN, and count where it finds them clearly lower. A still lower one isn't ruled out.", "Only the nearest neighbours are listed, so longer bonds may be left out.", "The remaining notes are on the crystal's structure and ground state.", "The gap in r²SCAN is typically 20 to 30% too narrow, by our tests."], "caution": "Some of these results are doubtful; see the notes after them.", "structure": {"cell": {"a": 5.965, "b": 8.44, "c": 2.987}, "sites": [["Mg", "2a", 0, 0, 0], ["Mg", "4f", 0.25, 0.25, 0.5], ["Zn", "2b", 0.5, 0, 0], ["O", "4h", 0.2452, 0, 0.5], ["O", "4i", 0, 0.2473, 0]], "relaxed_in": "r²SCAN", "starting_structure": "a calculated one from the Alexandria database"}, "values": {"host_band_gap_eV": 5.29, "stable_charges": [2, -1, -2], "further_charges_may_be_stable": true, "transition_levels": [{"charges": "+2/-1", "above_valence_band_eV": 0.52, "below_conduction_band_eV": 4.77}, {"charges": "-1/-2", "above_valence_band_eV": 0.76, "below_conduction_band_eV": 4.53}]}, "ground_state": {"method": "r²SCAN", "program": "our DFT code", "energy_above_hull_meV_per_atom": 24, "magnetic_order": "none"}, "notes_on_the_results": {"notes": ["VASP then ran HSE06 on five of the defect's structures and on the perfect cell, with the atoms held. Those are the states that were stable in r²SCAN or might become so, and the hybrid hasn't tested any other charge. The valence-band top is the perfect cell's highest level, moved by r²SCAN's step from its k-point to the true top, and the gap of 5.3 eV is HSE06's by our DFT code.", "As the Fermi level rises through the gap, the defect's charge goes from +2 to −1, then −2. (+2/−1) lies 0.52 eV above the valence-band top and 4.77 eV below the conduction-band bottom. It takes more than one electron at once (negative U), and there the charge +1 lies 0.20 eV higher and 0 lies 0.34 eV higher. (−1/−2) lies 0.76 eV above the valence-band top and 4.53 eV below the conduction-band bottom.", "Counting from the valence-band top, the study from r²SCAN's energies, in the same gap, has (+2/−1) unsettled at 0.30 eV; (−1/−2) at 1.37 eV. That study's energy at a charge of −1 isn't plain r²SCAN's, whose self-interaction tends to spread a carrier. The trapped hole's energy is taken from its orbital, as calculated in the same structure without that carrier. Not all of that study's levels are settled.", "At a charge of −2, its 6 nearest O (at first 2.13 Å away) move about 0.1 Å outwards. At a charge of −1, with one unpaired electron and 70% of the atoms' spin on one O, its 6 nearest O (at first 2.13 Å away) move about 0.1 Å outwards. At a charge of +2, one O atom nearby moves 1.8 Å, into the empty site, and then has 2 O at 1.49 to 1.52 Å.", "At a charge of +1, HSE06 leaves a force of 1.7 eV/Å, net of any in the perfect cell, on an atom of a localised state that misses being stable by 0.20 eV, so that state might gain up to some tenths of an eV by relaxing. With self-interaction taken out, the study in r²SCAN traps a hole 1.37 eV from the valence-band top, at a charge of −1. Methods can differ by half an eV or more on such a carrier, even on one structure.", "The study in r²SCAN has these doubts, which the hybrid hasn't tested. With the Fermi level at the valence-band top, Mg on Zn's site and a distant vacancy of Mg together cost 1.5 eV less, so there this vacancy may turn into such a pair.", "HSE06 often makes so wide a gap too narrow, by a few tenths of an eV or, in the widest, by over 2 eV, so levels may lie further from one edge or both than is given, and one just inside the true gap may be missed.", "Another form of this crystal is 1 meV per atom lower, so this one may be unstable to a distortion that this supercell can't hold."]}, "run_times": {"this_property": ["Our DFT code, r²SCAN single point (8 atoms, 120 k-points): 3 s on 4 vCPUs (AMD EPYC).", "Our DFT code, HSE06 single point with band energies (8 atoms, 105 k-points, bands at 4 k-points): 17 s on 16 vCPUs (Intel Xeon).", "Our DFT code, r²SCAN single point with band energies (8 atoms, 250 k-points, bands at 4 k-points): 4 s on 4 vCPUs (AMD EPYC).", "Our DFT code, r²SCAN DFPT Γ-point phonons, permittivity and Born charges with their ground state (8 atoms, 120 k-points, further k-points of its own for the field's response): 10 s on 16 vCPUs (AMD EPYC).", "pydefect, finite-size charge corrections, 37 runs: 2 to 4 s each on 4 vCPUs, summing to 96 s.", "Its runs, timed or not, include those on the perfect crystal, and the semilocal search for the defect's structures."]}}